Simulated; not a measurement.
{"formula": "Sc11Si10", "space_group": "I4/mmm", "property": "relaxed structure and formation energy", "method": {"name": "r²SCAN", "program": "dft", "known_error": "On alloys and other crystals with few anions or none in our tests, it missed measured formation enthalpies by 0.05 eV per atom and volumes by 1.5% on average. Its competing phases and elements may have used any of our builds. Put on one zero, their energies agreed within 0.13 meV per atom in nine of ten, but about one magnetic run in fifty ended in another state."}, "notes": ["A learned potential took the relaxation's first steps, and DFT finished it. No distortion of lower symmetry was looked for, except any that an order of spins or orbitals brings, so the crystal may be unstable against one.", "The hull is built from a list of measured and predicted phases of these elements, in the same method. Most of those were relaxed by a learned potential and then loosely by DFT, which in a few left the potential's cell as it was.", "In our tests the cohesive energies of 22 transition metals missed by 0.4 eV per atom on average, and a compound carries its elements' errors in proportion.", "The states at the Fermi level are averaged over about 0.1 eV.", "A label such as Sc1 counts that element's sites, in the structure's order.", "The formation energy is relative to hcp Sc (ferromagnetic in r²SCAN, unlike the real metal; the moments lower that metal by about 40 meV per Sc atom) and diamond Si.", "Our list of phases has no other structure of this formula, so none was compared."], "structure": {"cell": {"a": 10.12, "c": 15.104}, "sites": [["Sc", "4e", 0, 0, 0.3371], ["Sc", "8h", 0.1812, 0.1812, 0], ["Sc", "16n", 0, 0.2517, 0.1883], ["Sc", "16n", 0, 0.3236, 0.3972], ["Si", "4d", 0, 0.5, 0.25], ["Si", "4e", 0, 0, 0.109], ["Si", "8h", 0.3813, 0.3813, 0], ["Si", "8i", 0.3667, 0, 0], ["Si", "16m", 0.2086, 0.2086, 0.3186]], "relaxed_in": "r²SCAN", "before_relaxation": {"source": "a guess, made by putting other elements into another crystal's structure, and relaxing or resizing it with learned potentials", "space_group": "I4/mmm", "cell": {"a": 10.128, "c": 15.074}, "sites": [["Sc", "4e", 0, 0, 0.3355], ["Sc", "8h", 0.1835, 0.1835, 0], ["Sc", "16n", 0, 0.2509, 0.1867], ["Sc", "16n", 0, 0.3236, 0.397], ["Si", "4d", 0, 0.5, 0.25], ["Si", "4e", 0, 0, 0.1058], ["Si", "8h", 0.3809, 0.3809, 0], ["Si", "8i", 0.3667, 0, 0], ["Si", "16m", 0.2102, 0.2102, 0.3192]]}}, "values": {"formation_energy_eV_per_atom": -0.807, "energy_above_hull_meV_per_atom": 51, "cohesive_energy_eV_per_atom": 5.14, "band_gap_eV": 0.0, "states_at_fermi_level_per_eV_per_atom": 0.6, "unenhanced_sommerfeld_coefficient_mJ_per_K2_per_mol_of_atoms": 1.4, "density_g_per_cm3": 3.33, "volume_Å3_per_atom": 18.42, "magnetic_order": "none", "dimensions_of_bonding": 3, "is_polar": false, "nearest_neighbours_Å": {"Si–Si": 2.39, "Sc–Si": 2.62}, "neighbours": {"Sc1": "9 Si (4 at 2.99, 4 at 3.00 and 1 at 3.45 Å) and 8 Sc at 3.40 Å", "Sc2": "7 Si at 2.62 to 3.16 Å and 10 Sc (4 at 3.46, 4 at 3.58 and 2 at 3.67 Å)", "Sc3": "7 Si at 2.68 to 3.07 Å and 8 Sc at 3.24 to 3.60 Å", "Sc4": "7 Si at 2.69 to 2.86 Å and 8 Sc at 3.11 to 3.58 Å", "Si1": "8 Sc (4 at 2.68 and 4 at 2.85 Å) [triangular dodecahedron]", "Si2": "9 Sc (4 at 2.82, 4 at 3.07 and 1 at 3.45 Å) and 1 Si at 3.29 Å", "Si3": "2 Si at 2.40 Å (90° apart) and 7 Sc (5 at 2.86 and 2 at 2.99 Å)", "Si4": "8 Sc (2 at 2.62, 4 at 2.72 and 2 at 3.07 Å) and 1 Si at 2.70 Å", "Si5": "1 Si at 2.39 Å and 8 Sc at 2.69 to 3.16 Å [1 more Si at 3.03 Å]"}, "lowest_mixture_of_other_formulas": [{"formula": "ScSi", "space_group": "Cmcm", "share_of_atoms": 0.809, "formation_energy_eV_per_atom": -0.87, "structure_is_from": "the Materials Project"}, {"formula": "Sc5Si3", "space_group": "P6_3/mcm", "share_of_atoms": 0.191, "formation_energy_eV_per_atom": -0.81, "structure_is_from": "the Materials Project"}], "energy_above_that_mixture_meV_per_atom": 51}, "notes_on_the_results": {"notes": ["The relaxed crystal is itself among the listed phases, one built by analogy with a form of Sc₁₁Ge₁₀.", "No lower state came from starting with parallel spins."]}, "run_times": {"relaxation_and_ground_state": ["The learned potential PET-MAD, first guess at the structure, which DFT may not use (42 atoms): 11 s on 4 vCPUs (AMD EPYC).", "r²SCAN single point, 5 runs (42 atoms): from 11 s (75 k-points, light settings) to 23 s (5×5×5 k-mesh) on 16 vCPUs (AMD EPYC), summing to 1.7 min.", "r²SCAN relaxation (42 atoms, 75 k-points, 5 steps): 21 s on 16 vCPUs (AMD EPYC).", "r²SCAN single point with band energies (42 atoms, 75 k-points, bands at 59 k-points): 35 s on 16 vCPUs (AMD EPYC).", "Together these used 43 vCPU-minutes."]}}